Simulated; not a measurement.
{"formula": "CoCO3", "space_group": "Cmcm", "property": "magnetic ground state among collinear orders", "method": {"name": "r²SCAN+U (U = 2.3 eV on Co)", "program": "dft", "known_error": "On oxides and halides with a U in our tests, it told rightly whether a magnet has a net moment or is an antiferromagnet in 158 of 184, missed measured ordered moments by 0.3 μB on average, and gave an order to 10 of 11 that really have none. Its competing phases and elements may have used any of our builds. Put on one zero, their energies agreed within 0.13 meV per atom in nine of ten, but about one magnetic run in fifty ended in another state."}, "notes": ["The moments are spins alone, and a site's is that within a sphere whose radius is about 0.4 of its atom's shortest bond.", "A label such as O2 counts that element's sites, in the structure's order.", "In our tests on oxides, the gap in r²SCAN with a U missed measured ones by 0.5 eV on average, and was about as often too wide as too narrow."], "caution": "Some of these results are doubtful; see the notes after them.", "values": {"magnetic_order": "antiferromagnetic", "kind_of_order_is_decided_in_this_method": true, "net_moment_μB_per_formula_unit": 0.0, "site_moments_μB": {"Co": [2.64, -2.64], "O2": [0.03, -0.03]}, "list_of_orders": [{"order": "the ground state's order (spins opposed in none of the Co–Co pairs at 3.23 Å, all at 3.71 Å and none at 4.39 Å)", "energy_meV_per_magnetic_atom": -11.7}, {"order": "spins opposed in none of the Co–Co pairs at 3.23 Å, all at 3.71 Å and all at 4.39 Å", "energy_meV_per_magnetic_atom": -8.4}, {"order": "spins opposed in none of the Co–Co pairs at 3.23 Å, half at 3.71 Å and none at 4.39 Å", "energy_meV_per_magnetic_atom": -5.9}, {"order": "spins opposed in none of the Co–Co pairs at 3.23 Å, half at 3.71 Å and all at 4.39 Å", "energy_meV_per_magnetic_atom": -5.4}, {"order": "spins opposed in all of the Co–Co pairs at 3.23 Å, all at 3.71 Å and half at 4.39 Å", "energy_meV_per_magnetic_atom": -4.1}, {"order": "parallel spins", "energy_meV_per_magnetic_atom": 0}]}, "structure": {"cell": {"a": 3.233, "b": 8.158, "c": 7.419}, "sites": [["Co", "4a", 0, 0, 0], ["C", "4c", 0, 0.2849, 0.25], ["O", "4c", 0, 0.1285, 0.25], ["O", "8f", 0, 0.3631, 0.099]], "relaxed_in": "r²SCAN+U (U = 2.3 eV on Co)", "starting_structure": "a calculated one from the Alexandria database"}, "ground_state": {"method": "r²SCAN+U", "program": "dft", "energy_above_hull_meV_per_atom": 41}, "notes_on_the_results": {"notes": ["By their coarse meshes of k-points, the list's energies can be several meV off.", "The crystal lies 41 meV per atom above another structure of this formula, a measured one (COD 9007713) in space group R-3c.", "Spins are parallel out to 3.23 Å, and opposed in all of the Co–Co pairs at 3.71 Å and in none at 4.39 Å. The spins form alternating (001) layers, 3.7 Å apart.", "This is the lowest state found from ten collinear starts. The list's distances and energies, per Co, are from rougher runs with fewer k-points, on the structure relaxed from parallel spins. With the full k-points, and relaxed only where that promised a gain, this state lies 11.7 meV per Co below parallel spins. Relaxing this order promised next to no gain, so its structure is the one to which the parallel start relaxed. The list leaves out further states, from −2.2 up.", "The electrons with a U may settle in several states, and this is the lowest that a search found in this cell."]}}